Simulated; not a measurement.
{"property": "binding energies and charge levels of a defect pair", "host": "α-Al₂O₃", "formula": "Al2O3", "space_group": "R-3c", "defect": "F on a site of O next to an interstitial O", "symbol": "F_O–O_i", "method": "The defects' values and the gaps are calculated by DFT, and not measured. The main ones are the hybrid HSE06's, with PBE0's and r²SCAN's beside them where those were obtained. The program is the DFT code (and for some runs version 0.2.0), a plane-wave PAW code, at 420 eV, with one mean-value k-point in each supercell. In every functional the cell is held at r²SCAN's lattice, and the host's sites and the distances between them are r²SCAN's. At each charge r²SCAN relaxed many starts in the small cell (sites, bonds made or broken, spins and random moves), and the best of those in the main cell. HSE06 then relaxed the best few at the charges that might be stable, with further starts where a carrier might settle on one atom. PBE0, whose gap is wider, relaxed HSE06's lowest states again. Charged cells have Kumagai and Oba's correction (Phys. Rev. B 89, 195205), by our own code, with the static permittivity. Band edges are the perfect crystal's in the same functional, a hybrid's from a coarse mesh plus r²SCAN's change to a fine one, and they aren't shifted to the measured gap. As a check of the size, r²SCAN's lowest structures were relaxed again in the large cell. There is no spin–orbit coupling, dispersion term or vibrational energy. Each run's spin is collinear and fixed. Open shells with no net spin were tried only on dangling bonds in a covalent crystal, or where some moments had turned over by themselves. Holes on separate anions were mostly tried only with parallel spins, so their net spin is undecided.", "known_error": "Against 60 measured levels of pairs, most of them in Si and none a deep one in an oxide, this method's HSE06 missed by 0.09 eV on average and by at most 0.42, so close levels or spins may be in the wrong order, and 14 of the 60 came out metastable or at or beyond a band's edge. Against 18 measured binding energies HSE06 missed by 0.21 eV on average and by at most 0.74, nearly always binding too strongly. Other functionals' values weren't checked against measurements. Levels in wide-gap oxides and nitrides are probably less sure, since they move with the share of exact exchange. The large cell moved about 95% of r²SCAN's levels and bindings by 0.09 eV or less, though it tends to move a layered host's further. Searching 61 defects again, with three times the random moves, found a lower state in HSE06 for 5 of them, by 0.2 to 0.5 eV, and at 7 of 183 stable charges.", "definitions": "The two parts are nearest neighbours of their kinds of site, and an interstitial lies beside its partner or on an atom beside it. A binding energy is the separate parts' energy less the pair's, so it's positive where they attract. At a fixed charge the parts share it in the cheapest way that their counted states allow, which may leave a hole (h⁺) or an electron (e⁻) to the crystal. At a given Fermi level each has its own stable charge, and electrons come and go at that level. A neutral defect is the lowest of its neutral state and its charged ones with their carriers given to the crystal, at the band's edge or self-trapped. Each charge has the lowest sites, shape and spin that were found for it, so a level may join states on unlike sites. Levels are thermodynamic. Stable charges, structures and unlabelled values are HSE06's. A level at or just beyond an edge is of a localised state, and may lie inside the real gap, above all where HSE06's is too narrow. Another functional's values are for the same charges, from its own valence band, and may lie outside its own gap. They're left out where no such state was obtained in it, or its lowest isn't counted. A state isn't counted if a carrier has over 30% of its weight spread on the far half of the atoms, so shallow, hydrogen-like levels are missing, and such a donor or acceptor shows as charged across the gap. Nor is one in which the host breaks down at an extreme charge, by joining its anions with more holes than the parts bring or by further atoms leaving their sites, though most that have a milder charge's shape do count, as do most pairs with v_O at +2. Such states weren't searched in full. A state's energy is its cell's less the perfect cell's, with its electrons exchanged at the valence band's top and no reservoir for its atoms. Its nearest atoms are in Å from its middle. An atom's moment is the spin in its share of the cell, which can be a neighbour's dangling bond's. A small v is a vacancy.", "notes_with_values_in_HSE06_unless_they_name_another_method": ["Some of these results are doubtful; see the notes after them."], "band_gap_eV": {"HSE06": 8.11, "PBE0": 8.86, "r2SCAN": 7.14}, "binding_energies": {"at_fixed_charge": [{"reaction": "F_O(+1) + O_i(+1) → F_O–O_i(+2)", "binding_eV": {"HSE06": 0.12, "PBE0": 0.09, "r2SCAN": 0.07, "r2SCAN_in_the_large_cell": 0.09}}, {"reaction": "F_O(+1) + O_i(0) → F_O–O_i(+1)", "binding_eV": {"HSE06": 0.44, "PBE0": 0.44, "r2SCAN": 0.39, "r2SCAN_in_the_large_cell": 0.4}}, {"reaction": "F_O(+1) + O_i(-2) → F_O–O_i(-1)", "binding_eV": {"HSE06": 3.66, "PBE0": 3.65, "r2SCAN": 3.73, "r2SCAN_in_the_large_cell": 3.74}}], "by_fermi_level_in_HSE06": [{"fermi_level": "the valence band's top", "reaction": "F_O(+1) + O_i(+2) + e⁻ → F_O–O_i(+2)", "doubt": "Undecided, since in HSE06 it would move by +0.6 eV with the rearranged states that aren't counted.", "binding_eV": {"HSE06": 0.03}}, {"fermi_level": "mid-gap", "reaction": "F_O(+1) + O_i(0) + 2 e⁻ → F_O–O_i(-1)", "binding_eV": {"HSE06": 3.24}}, {"fermi_level": "the conduction band's bottom", "reaction": "F_O(-1) + O_i(-2) → F_O–O_i(-1) + 2 e⁻", "binding_eV": {"HSE06": 2.49}}], "between_neutral_defects_in_HSE06": {"binding_eV": {"HSE06": 5.22}, "with_their_carriers_in_the_crystal": []}}, "stable_charges_in_HSE06": [2, 1, -1], "charge_transition_levels": [{"transition": "(+2/+1)", "above_valence_band_eV": {"HSE06": 0.9, "PBE0": 1.25, "r2SCAN": 0.24, "r2SCAN_in_the_large_cell": 0.25}, "below_conduction_band_in_HSE06_eV": 7.2}, {"transition": "(+1/-1)", "above_valence_band_eV": {"HSE06": 2.66, "PBE0": 3.04, "r2SCAN": 1.77, "r2SCAN_in_the_large_cell": 1.77}, "below_conduction_band_in_HSE06_eV": 5.45}], "levels_of_metastable_charges_between": [{"transition": "(+1/0)", "above_valence_band_eV": {"HSE06": 3.26, "r2SCAN": 2.2}, "below_conduction_band_in_HSE06_eV": 4.84}, {"transition": "(0/-1)", "above_valence_band_eV": {"HSE06": 2.05, "r2SCAN": 1.34}, "below_conduction_band_in_HSE06_eV": 6.06}], "parts_alone": {"F_O": {"stable_charges_in_HSE06": [1, -1], "charge_transition_levels": [{"transition": "(+1/-1)", "above_valence_band_eV": {"HSE06": 7.52, "PBE0": 7.9, "r2SCAN": 6.78, "r2SCAN_in_the_large_cell": 6.79}, "below_conduction_band_in_HSE06_eV": 0.59}], "levels_of_metastable_charges_between": [{"transition": "(+1/0)", "above_valence_band_eV": {"HSE06": 8.04, "PBE0": 8.44, "r2SCAN": 7.26, "r2SCAN_in_the_large_cell": 7.25}, "below_conduction_band_in_HSE06_eV": 0.06}, {"transition": "(0/-1)", "above_valence_band_eV": {"HSE06": 7.0, "PBE0": 7.37, "r2SCAN": 6.31, "r2SCAN_in_the_large_cell": 6.32}, "below_conduction_band_in_HSE06_eV": 1.11}]}, "O_i": {"stable_charges_in_HSE06": [2, 1, 0, -2], "charge_transition_levels": [{"transition": "(+2/+1)", "above_valence_band_eV": {"HSE06": 0.1, "PBE0": 0.47, "r2SCAN": -0.36, "r2SCAN_in_the_large_cell": -0.35}, "below_conduction_band_in_HSE06_eV": 8.01}, {"transition": "(+1/0)", "above_valence_band_eV": {"HSE06": 1.23, "PBE0": 1.6, "r2SCAN": 0.55, "r2SCAN_in_the_large_cell": 0.56}, "below_conduction_band_in_HSE06_eV": 6.88}, {"transition": "(0/-2)", "above_valence_band_eV": {"HSE06": 4.26, "PBE0": 4.64, "r2SCAN": 3.44, "r2SCAN_in_the_large_cell": 3.44}, "below_conduction_band_in_HSE06_eV": 3.84}], "levels_of_metastable_charges_between": [{"transition": "(0/-1)", "above_valence_band_eV": {"HSE06": 4.68, "PBE0": 5.07, "r2SCAN": 3.72, "r2SCAN_in_the_large_cell": 3.72}, "below_conduction_band_in_HSE06_eV": 3.42}, {"transition": "(-1/-2)", "above_valence_band_eV": {"HSE06": 3.84, "PBE0": 4.22, "r2SCAN": 3.16, "r2SCAN_in_the_large_cell": 3.16}, "below_conduction_band_in_HSE06_eV": 4.27}]}}, "states": [{"method": "HSE06", "charge": 3, "stable_for_fermi_levels_eV": null, "net_spin_μB": 2, "structure": "One F lies on a 4-fold site of O, with 3 Al at 1.84 to 2.06 Å and 1 O at 2.19 Å. One O lies 0.84 Å from a 4-fold site of O, with 1 O at 1.37 Å and 2 Al at 1.78 to 1.95 Å. Those two atoms are 2.19 Å apart. Of the host's other atoms, these have drawn apart: Al–O from 1.97 to 2.66 Å and Al–O from 1.86 to 2.47 Å. Its largest moments, in μB, are 0.70 on O, 0.67 on O, 0.22 on O and 0.18 on O.", "energy_eV": {"HSE06": -805.377}, "of_which_Kumagai_Oba_correction_eV": 1.673}, {"method": "HSE06", "charge": 2, "stable_for_fermi_levels_eV": [0.0, 0.9], "net_spin_μB": 1, "structure": "One F lies 0.42 Å from a 4-fold site of O, with 2 Al at 1.80 to 1.87 Å and 1 O at 2.17 Å. One O lies 0.96 Å from a 4-fold site of O, with 1 O at 1.37 Å and 2 Al at 1.84 to 1.85 Å. Those two atoms are 2.17 Å apart. Of the host's other atoms, these have drawn apart: Al–O from 1.97 to 2.75 Å and Al–O from 1.97 to 2.64 Å. Its largest moments, in μB, are 0.62 on O and 0.23 on O.", "energy_eV": {"HSE06": -806.026}, "of_which_Kumagai_Oba_correction_eV": 0.781, "nearest_atoms": ["F 1.05 -0.27 0.07", "O -1.05 0.27 -0.07", "O -1.81 1.40 0.07", "Al 1.70 -1.67 0.98", "Al -0.85 -0.15 -1.84", "Al -0.84 -0.30 1.68", "Al 1.66 1.25 -0.83", "O -1.57 -1.68 0.32", "O 2.30 -0.05 -2.11", "O 2.32 -0.33 2.25", "O 3.28 -1.47 0.08", "O 0.14 1.25 -2.14", "O 3.25 1.08 0.06", "O -2.55 -0.06 -2.14"], "next_state_found": {"method": "HSE06", "higher_by_eV": {"HSE06": 0.39}, "net_spin_μB": 1, "structure": "One F lies on a 4-fold site of O, with 4 Al at 1.93 to 2.31 Å and 1 O at 2.34 Å. One O lies 0.96 Å from a 4-fold site of O, with 1 O at 1.32 Å and 1 Al at 1.81 Å. Those two atoms are 2.34 Å apart. Of the host's other atoms, these have drawn apart: Al–O from 1.86 to 2.49 Å. Its largest moments, in μB, are 0.52 on O, 0.26 on O and 0.11 on O."}}, {"method": "HSE06", "charge": 1, "stable_for_fermi_levels_eV": [0.9, 2.66], "net_spin_μB": 0, "structure": "One F lies 0.40 Å from a 4-fold site of O, with 2 Al at 1.80 to 1.91 Å and 1 O at 2.11 Å. One O lies 0.81 Å from a 4-fold site of O, with 1 O at 1.39 Å and 3 Al at 1.80 to 2.22 Å. Those two atoms are 2.11 Å apart. Of the host's other atoms, these have drawn apart: Al–O from 1.97 to 2.68 Å.", "energy_eV": {"HSE06": -805.123}, "of_which_Kumagai_Oba_correction_eV": 0.231, "nearest_atoms": ["F 0.92 -0.52 -0.02", "O -0.92 0.52 0.02", "O -2.05 1.31 0.21", "Al 1.60 -1.86 0.96", "Al -0.97 -0.46 -1.50", "Al -0.93 -0.45 1.57", "Al 1.53 1.08 -0.86", "Al -0.89 2.52 0.97", "O -1.62 -1.69 0.06", "O 0.04 0.97 -2.16", "O -0.19 1.12 2.25", "O 2.23 -0.24 -2.14", "O 3.18 -1.65 0.07", "O 2.21 -0.50 2.22", "O 0.75 2.50 0.05"], "next_state_found": {"method": "HSE06", "higher_by_eV": {"HSE06": 0.06}, "net_spin_μB": 0, "structure": "One F lies on a 4-fold site of O, with 3 Al at 1.80 to 2.10 Å and 1 O at 2.18 Å. One O lies 0.77 Å from a 4-fold site of O, with 1 O at 1.36 Å and 2 Al at 1.76 to 1.79 Å. Those two atoms are 2.18 Å apart. Of the host's other atoms, these have drawn apart: Al–O from 1.86 to 2.45 Å and Al–O from 1.97 to 2.58 Å."}}, {"method": "HSE06", "charge": 0, "stable_for_fermi_levels_eV": null, "net_spin_μB": 1, "structure": "One F lies between the sites, with 1 Al at 1.70 Å and 1 O at 1.83 Å. Of the host's other atoms, these have drawn apart: Al–O from 1.86 to 2.62 Å. Its largest moments, in μB, are 0.68 on O and 0.23 on F.", "energy_eV": {"HSE06": -801.859}, "of_which_Kumagai_Oba_correction_eV": 0}, {"method": "HSE06", "charge": -1, "stable_for_fermi_levels_eV": [2.66, 8.11], "net_spin_μB": 0, "structure": "One F lies between the sites, with 2 Al at 1.79 Å and 6 O at 2.18 to 2.19 Å.", "energy_eV": {"HSE06": -799.809}, "of_which_Kumagai_Oba_correction_eV": 0.096, "nearest_atoms": ["F 0.00 0.00 0.00", "Al 0.00 0.00 1.79", "Al 0.00 0.00 -1.79", "O -1.00 1.54 1.19", "O -0.83 -1.63 1.19", "O 1.83 0.09 1.19", "O -1.83 -0.09 -1.19", "O 0.83 1.63 -1.19", "O 1.00 -1.54 -1.19"]}], "search": {"charges_tried": [-3, -2, -1, 0, 1, 2, 3], "r2SCAN_relaxations_in_the_small_cell": 427, "r2SCAN_relaxations_in_the_main_cell": 52, "HSE06_relaxations": 25}, "host_crystal": {"lattice": "relaxed in r²SCAN", "primitive_cell_Å": ["-4.7587 0.0000 0.0000", "2.3794 -4.1212 0.0000", "-2.3794 1.3737 4.3315"], "atoms_Å": ["Al -4.7587 0.0000 1.9243", "Al 0.0000 -2.7474 2.4072", "Al -2.3794 -1.3737 0.2415", "Al -2.3794 -1.3737 4.0901", "O -3.3008 0.0000 3.2487", "O -1.4579 -2.7474 1.0829", "O -3.1083 -2.8586 3.2487", "O -1.6504 0.1112 1.0829", "O -0.7289 -1.2626 3.2487", "O -4.0298 -1.4849 1.0829"], "static_permittivity_in_r2SCAN_xx_yy_zz": [9.3, 9.3, 11.3], "supercells": {"small": {"atoms": 80, "nearest_image_Å": 9.5}, "main": {"atoms": 190, "nearest_image_Å": 12.7, "matrix": [[-2, -3, -1], [0, 2, -1], [3, 0, -1]], "k_point": [0.23, -0.23, -0.25]}, "large": {"atoms": 380, "nearest_image_Å": 16.1}}}, "notes_on_the_results": {"notes_with_values_in_HSE06_unless_they_name_another_method": ["F_O–O_i(+2) has more of the host's atoms off their sites than at -1, so its further carriers may be held by the rearranged host as much as by the defect.", "F_O–O_i(+1) has more of the host's atoms off their sites than at -1, so its further carriers may be held by the rearranged host as much as by the defect.", "F_O–O_i(0) is simply an interstitial F, since the O has taken the site back, so its binding is the gain from that exchange.", "F_O–O_i(-1) is simply an interstitial F, since the O has taken the site back, so its binding is the gain from that exchange.", "F_O–O_i(+3) has a state in which atoms of the host have joined or left their sites to take the further holes, which isn't counted. It would lie under the less positive charges for a Fermi level below 0.80 eV.", "O_i(+2) has another spin within 0.1 eV, so its spin is undecided.", "O_i(+2) has a state in which atoms of the host have joined or left their sites to take the further holes, which isn't counted. It would lie under the less positive charges for a Fermi level below 0.34 eV. The state that is given lies 0.24 eV above it."]}, "run_times": ["search of many r²SCAN relaxations, four at a time, in the small cell, 12 runs (80 to 81 atoms): 441 to 1,242 s each on 16 vCPUs (AMD EPYC, Intel Xeon).", "r²SCAN relaxation, in the main cell, 53 runs: 32 to 353 s each on 8 vCPUs (AMD EPYC, Intel Xeon).", "HSE06 band edges, in the primitive cell (10 atoms): 9 s on 32 vCPUs (AMD EPYC).", "r²SCAN band edges, in the primitive cell, 2 runs (10 atoms): 8 to 29 s each on 32 vCPUs (AMD EPYC).", "HSE06 relaxation, in the main cell, 26 runs: 5 to 553 s each on one H100.", "r²SCAN relaxation, in the large cell: 32 s on 32 vCPUs (AMD EPYC).", "r²SCAN relaxation, in the large cell, 3 runs: 6 to 10 s each on one H100.", "PBE0 relaxation, in the main cell, 4 runs: 5 to 9 s each on one H100.", "PBE0 band edges, in the primitive cell (10 atoms): 10 s on 32 vCPUs (AMD EPYC)."]}